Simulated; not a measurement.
{"formula": "AgCu(SeO4)2", "space_group": "P-1", "property": "effective masses", "method": {"name": "r²SCAN without spin–orbit coupling or phonons, as the bare bands' conductivity masses, averaged over each edge's carriers at 300 K", "program": "The DFT code and BoltzTraP2 26.3.1", "known_error": "We have no test on magnets or on bands as narrow as its electrons' and holes', whose masses depend strongly on the functional, and whose real carriers often hop as small polarons."}, "notes": ["A carrier's mass is the harmonic mean over directions.", "The distance to the next band is the least at one k-point, among the states within 0.1 eV of the edge.", "The moments are held in their order, which a real crystal may have lost at 300 K. Another order, even of nearly the same energy, can halve or double a heavy mass.", "Values are capped at 50 mₑ. A heavier mass is only rough, and the interpolation's noise can make it far too light.", "The magnetic cell is 4 times as large as the crystal's primitive cell. That folds the bands, so the next band can be the same one, brought from another wavevector.", "The remaining notes are on the crystal's structure and ground state.", "r²SCAN binds monovalent Cu in oxides too weakly against divalent Cu and the metal, by about 0.1 eV for each Cu atom in our test against measurement. So it makes Cu₂O unstable against CuO and Cu, though the real one is stable.", "r²SCAN can choose the wrong magnetic order, or give one to a crystal that really has none."], "caution": "Some of these results are doubtful; see the notes after them.", "structure": {"cell": {"a": 4.882, "b": 4.968, "c": 7.084, "alpha": 94.58, "beta": 93.3, "gamma": 110.44}, "sites": [["Ag", "1a", 0, 0, 0], ["Cu", "1b", 0, 0, 0.5], ["Se", "2i", 0.3517, 0.6461, 0.2689], ["O", "2i", 0.2145, 0.2861, 0.2556], ["O", "2i", 0.2388, 0.7664, 0.4607], ["O", "2i", 0.2675, 0.748, 0.0651], ["O", "2i", 0.2848, 0.252, 0.706]], "relaxed_in": "r²SCAN", "starting_structure": "a calculated one, made by putting other elements into a structure from the Materials Project or the Crystallography Open Database and relaxing it with the learned potential PET-OMat"}, "values": {"electron_mass_mₑ": 4.8, "electron_masses_by_direction_mₑ": {"at 19° from b": 1.9, "at 14° from c": 12, "normal to the bc plane": "over 50"}, "electron_density_of_states_mass_mₑ": 5.3, "effective_density_of_conduction_states_at_300_K_per_cm3": 3.1e+20, "distance_to_the_next_conduction_band_of_its_spin_eV": 0.04, "hole_mass_mₑ": 4.1, "hole_masses_by_direction_mₑ": {"at 13° from b": 2.5, "at 9° from c": 3.2, "normal to the bc plane": "over 50"}, "hole_density_of_states_mass_mₑ": 4.4, "effective_density_of_valence_states_at_300_K_per_cm3": 2.3e+20, "distance_to_the_next_valence_band_of_its_spin_eV": 0.02}, "ground_state": {"method": "r²SCAN", "program": "dft", "energy_above_hull_meV_per_atom": 12, "magnetic_order": "antiferromagnetic"}, "notes_on_the_results": {"notes": ["Electrons: 1.87 mₑ at 19° from b, 12.3 at 14° from c and 200 normal to the bc plane, with a harmonic mean of 4.82. Their density-of-states mass, with all bands and valleys, is 5.31 mₑ. At the edge's own wavevector, the next band of its spin lies 0.12 eV higher. Among the states within 0.1 eV of the edge, that vertical distance falls to about 0.04 eV.", "Holes: 2.53 mₑ at 13° from b, 3.17 at 9° from c and 56 normal to the bc plane, with a harmonic mean of 4.12. Their density-of-states mass, with all bands and valleys, is 4.39 mₑ. At the edge's own wavevector, the next band of its spin lies 0.07 eV lower. Among the states within 0.1 eV of the edge, that vertical distance falls to about 0.02 eV.", "The gap of these bands, 0.41 eV, is well under HSE06's, 1.91, but HSE06 can overstate the gaps of such compounds, so either may be the nearer.", "The real crystal may be a metal, without these band edges.", "The remaining notes are on the crystal's structure and ground state.", "The crystal's relaxation began in space group C2/m with 12 atoms in the primitive cell, and didn't keep that symmetry.", "Against the structure on which the magnetic orders were first compared, the lowest one's relaxation strains the crystal by up to 7.3% and shifts atoms by up to 0.24 Å.", "Without a U, the gap in r²SCAN of a compound with moments on an open d shell can be several times too narrow."]}, "run_times": {"this_property": ["r²SCAN single point with band energies, 10 runs (48 atoms, 252 k-points, spin-polarised): from 3.9 min (bands at 1 k-point) to 7.8 min (bands at 160 k-points) on 16 vCPUs (AMD EPYC), summing to 60 min.", "BoltzTraP2, band interpolation and Boltzmann transport (48 atoms, 14 bands, 578 irreducible k-points): 5 s on 4 vCPUs (AMD EPYC).", "Together these used 16 vCPU-hours."]}}